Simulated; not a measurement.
{"formula": "LaY(AsO4)2", "space_group": "I-4", "property": "band gap under pressure", "method": {"name": "r²SCAN, from cells of slightly less and more volume with the shape and atoms relaxed, at 0 K", "program": "dft", "known_error": "In our tests of r²SCAN on nine mostly stiff crystals without moments, the gap's dE/d ln V was on average 1.0 eV from the measured one and its dE/dP 7 meV per GPa, though a soft crystal's error per GPa can be many times that."}, "notes": ["The remaining notes are on the crystal's structure and ground state.", "The gap in r²SCAN is typically 20 to 30% too narrow, by our tests."], "structure": {"cell": {"a": 5.094, "c": 11.561}, "sites": [["La", "2a", 0, 0, 0], ["Y", "2c", 0, 0.5, 0.25], ["As", "2b", 0, 0, 0.5], ["As", "2d", 0, 0.5, 0.75], ["O", "8g", 0.129, 0.2477, 0.4199], ["O", "8g", 0.147, 0.7465, 0.8245]], "relaxed_in": "r²SCAN", "starting_structure": "a calculated one from the Alexandria database"}, "values": {"gap_slope_with_pressure_meV_per_GPa": 38.1, "gap_slope_with_log_volume_eV": -5.56, "least_direct_gap_slope_with_log_volume_eV": -5.56, "hydrostatic_bulk_modulus_GPa": 146}, "ground_state": {"method": "r²SCAN", "program": "dft", "energy_above_hull_meV_per_atom": 24, "band_gap_eV": 4.89, "magnetic_order": "none"}, "notes_on_the_results": {"notes": ["With 2% less and more volume (steps of 0.02 in ln V), and the shape and atoms relaxed, the pressure changes by +3.06 and −2.78 GPa, which is a bulk modulus of 146 GPa. Each 1% of volume changes a by 0.28% and c by 0.45%.", "The r²SCAN gap changes by +112 meV when squeezed and by −110 meV when stretched, so dE/d ln V is −5.56 eV and dE/dP is 38.1 meV per GPa.", "The gap stays direct, so the least direct gap has nearly the same slope."]}, "run_times": {"this_property": ["r²SCAN relaxation in a fixed cell, 5 runs (12 atoms, 256 k-points): from 8 s (1 step) to 15 s (3 steps) on 16 vCPUs (AMD EPYC), summing to 58 s.", "r²SCAN single point with band energies, 3 runs (12 atoms, 75 k-points, bands at 24 k-points): 10 to 11 s each on 4 vCPUs (AMD EPYC), summing to 31 s.", "Together these used 18 vCPU-minutes."]}}